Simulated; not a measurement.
{"formula": "Li4PbPtO6", "space_group": "C2", "property": "orbital make-up of the electronic states", "method": {"name": "r²SCAN, with Löwdin's projections of the states", "program": "our DFT code", "known_error": "In our tests on 61 crystals, our DFT code and VASP agreed within 0.05 eV on a centre and 1 point on a share nine times in ten, but another choice of orbitals often changes a share by 10 to 60% of itself, and typically moves a centre by 0.1 eV, or by 0.3 for an early metal's d and 0.7 for a metal's p."}, "notes": ["Our DFT code projects the states on free atoms' orbitals, made orthogonal by Löwdin's method, and our own script averages over energy, so counts and shares are approximate.", "A shell's centre is the mean energy of the middle 80% of its filled states, over all its element's atoms, and its marks are the means around their 10% and 90% points. Its count includes its share of the bonds, so a formally empty shell has one too.", "What a shell has below the lowest energy that is counted, as in the 2s bands of N, O and F, is left out, so its count can be short.", "Energies are from the valence-band top, and states are counted down to −12 eV, or −17 for Pb 6s. A shell may have gaps between its marks, so its centre is a mean and needn't be a level. Weight in a distant band can pull a mark far out, and the centre too.", "The shares of the highest filled and the lowest empty state are means over any states that are degenerate with them. Those within 0.3 eV can differ, since a flatter band nearby can outweigh that state.", "The rest of the states lies in shells that aren't named, such as most elements' outer s, or in no orbital, as between the atoms. Most metals' empty p shells aren't projected on, so their neighbours' counts and shares take in part of that weight.", "These states are calculated without spin–orbit coupling, which would split Pb 6p and Pt 5d.", "The remaining notes are on the crystal's structure and ground state.", "In our tests on compounds of Rh, Ir, Pd, Pt or Au with oxygen or a halogen, the gap in r²SCAN was typically 30 to 50% narrower than HSE06's, which may itself be too wide."], "values": {"filled_shells": {"Pb 6s": {"electrons_per_atom": 1.0, "centre_eV": -7.3, "lower_mark_eV": -8.0, "upper_mark_eV": -2.8}, "Pb 6p": {"electrons_per_atom": 0.9, "centre_eV": -4.32, "lower_mark_eV": -5.9, "upper_mark_eV": -1.8}, "Pt 5d": {"electrons_per_atom": 7.6, "centre_eV": -3.52, "lower_mark_eV": -5.9, "upper_mark_eV": -0.3}, "O 2p": {"electrons_per_atom": 5.0, "centre_eV": -2.88, "lower_mark_eV": -5.6, "upper_mark_eV": -0.9}}, "shares_within_0.3_eV_of_the_valence_band_top_percent": {"O 2p": 55, "Pt 5d": 42, "Pb 6p": 1, "the rest": 3}, "shares_within_0.3_eV_of_the_conduction_band_bottom_percent": {"O 2p": 45, "Pb 6s": 23, "Pt 5d": 4, "the rest": 29}, "shares_of_the_highest_filled_state_percent": {"O 2p": 59, "Pt 5d": 38, "Pb 6p": 1, "the rest": 2}, "shares_of_the_lowest_empty_state_percent": {"O 2p": 40, "Pb 6s": 21, "Pt 5d": 4, "the rest": 35}}, "structure": {"cell": {"a": 5.323, "b": 9.426, "c": 5.14, "beta": 108.24}, "sites": [["Li", "2a", 0, 0, 0], ["Li", "2a", 0, 0.289, 0], ["Li", "2a", 0, 0.6154, 0], ["Li", "2b", 0, 0.4694, 0.5], ["Pb", "2b", 0, 0.8047, 0.5], ["Pt", "2b", 0, 0.1353, 0.5], ["O", "4c", 0.2256, 0.288, 0.7362], ["O", "4c", 0.2398, 0.1371, 0.2631], ["O", "4c", 0.2269, 0.9815, 0.7393]], "relaxed_in": "r²SCAN", "starting_structure": "a calculated one from the Open Quantum Materials Database"}, "ground_state": {"method": "r²SCAN", "program": "our DFT code", "energy_above_hull_meV_per_atom": 0, "magnetic_order": "none"}, "run_times": {"this_property": ["Our DFT code, r²SCAN single point with density of states (12 atoms, 180 k-points, 2,028-point k-mesh for the density of states): 41 s on 16 vCPUs (Intel Xeon)."]}}